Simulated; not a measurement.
{"formula": "K3I2Br", "space_group": "P-3m1", "property": "Bader charges", "method": {"name": "r²SCAN+rVV10, with Bader's analysis of the density", "program": "our DFT code", "known_error": "In our tests on over 100 crystals, our DFT code's and VASP's mean charges of an element differed by 0.01 e in the median, and by about 0.3 e at most, in perchlorates, where our DFT code's match a calculation with all the electrons."}, "notes": ["A Bader charge is not an oxidation state: in a salt it's usually smaller, and in an alloy it also counts how the atoms share the space.", "Our own script averages the atoms' charges, and gives any maximum of the density on a bond between two like atoms of a non-metal or metalloid to those atoms.", "The values leave out spin–orbit coupling.", "The remaining notes are on the crystal's structure and ground state.", "The gap of a halide in r²SCAN+rVV10 is typically 25 to 35% too narrow, by our tests.", "With spin–orbit coupling a gap in r²SCAN+rVV10 is usually too narrow, so it needn't be nearer the real one than the gap without."], "values": {"mean_charges_e": {"K": 0.83, "I": -0.82, "Br": -0.85}, "mean_basin_volumes_Å3": {"K": 22.6, "I": 61.4, "Br": 49.9}}, "structure": {"cell": {"a": 4.842, "c": 11.87}, "sites": [["K", "1a", 0, 0, 0], ["K", "2d", "1/3", "2/3", 0.3495], ["I", "2d", "1/3", "2/3", 0.8252], ["Br", "1b", 0, 0, 0.5]], "relaxed_in": "r²SCAN+rVV10", "starting_structure": "a calculated one from the Materials Project"}, "ground_state": {"method": "r²SCAN+rVV10", "program": "our DFT code", "energy_above_hull_meV_per_atom": 5, "magnetic_order": "none"}, "run_times": {"this_property": ["Our DFT code, r²SCAN+rVV10 single point with Bader charges (6 atoms, 243 k-points): 18 s on 4 vCPUs (Intel Xeon)."]}}